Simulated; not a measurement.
{"property": "adsorption energy", "adsorbate": "MeOH", "adsorbate_name": "methanol", "adsorbate_formula": "CH4O", "surface": "α-quartz SiO₂(10-10) with 7.6 vicinal silanols per nm²", "series": ["Adsorption of water and the alcohols, ROH, on α-quartz SiO₂(10-10) with 7.6 vicinal silanols per nm², changing the group R", "Adsorption of MeOH on hydroxylated SiO₂, changing its form and face"], "definition": "The energy of the slab with one adsorbate, less those of the relaxed clean slab and the free adsorbate, so that a negative one means binding. It has no zero-point, thermal or spin–orbit term.", "method": "Plane-wave PAW DFT, with a dipole correction and Gaussian smearing of 0.01 eV, extrapolated to none. r²SCAN+rVV10 relaxed the slabs at a cutoff of 570 eV with the Γ point. rev-vdW-DF2, RPBE-D3, HSE06-D3 and ωB97M-V are self-consistent single points on those structures, at 510 eV (570 for ωB97M-V). D3 is the dftd3 library's, with zero damping for RPBE and Becke–Johnson damping for HSE06. The free adsorbate is in a box, at Γ. The DFT code's cutoffs are the middle of a smooth edge, and its single points have its search for lower electronic states. The slab's runs have no spin, and that with the adsorbate was tested for a magnetic state.", "slab": "The slab was cut from the bulk crystal, with six planes of Si. Its lowest layers are held at the bulk's places, and their cut bonds are capped with OH. Its top was annealed with the learned potential PET-MAD-S 1.6, and r²SCAN+rVV10 then chose among several forms. Its cell has 30 Si, 70 O and 20 H, and one adsorbate on one side, which is 0.76 per nm².", "search": "The learned potential PET-MAD with D3 proposed poses from 80 starts and 48 further moves. DFT took a few steps in 10 trials, and went on to relax 3. The search was for the whole molecule, and didn't look for its reactions, whose products may lie much lower. Starts were put in contact, so a barrier may lie between the gas and a structure here.", "known_errors": "Against 14 measured energies of small molecules on hydroxylated silica, r²SCAN+rVV10 failed our check. It missed them by 0.51 eV on average (95% of their mean), mostly binding too strongly, and changes between like cases by 0.30 eV (326%). The other methods' errors in the energies were 83% in rev-vdW-DF2, 78% in RPBE-D3, 101% in HSE06-D3 and 93% in ωB97M-V. All but one of those cases set a powder against the best site of a small patch of glass, which has deep hollows and strained Si. They leave out additions across a Si–O bond, by a rule made after the first results. On quartz, the one crystal, r²SCAN+rVV10's error was 5%. In 76 adsorptions of molecules on silicon and, less often, its oxide and nitride, mostly weak ones, the mean differences from our values corrected to CCSD(T) were 8% (0.05 eV) for r²SCAN+rVV10, 10% for rev-vdW-DF2, 12% for ωB97M-V, 15% for RPBE-D3 and 17% for HSE06-D3. In 70 random cases, two searches that were at least as thorough as this one differed by over 0.05 eV in five (by up to 1.2 eV, or about 50%), and in a sixth only one of them found a minimum with the molecule whole. So a lower structure is missed in a few per cent or more. In 25 cases, 1.3 to 2 times the area moved the energy by 0.02 eV on average (1%), and 0.19 at most. In 27 cases on nine crystalline faces, a slab half as thick again moved it by 0.01 eV on average (1%) and 0.08 at most, but on rutile TiO₂(110) the thickness moved it by up to 0.3 eV (12%).", "adsorption_energy_eV": {"r²SCAN+rVV10": -0.75, "rev-vdW-DF2": -0.71, "RPBE-D3": -0.61, "HSE06-D3": -0.73, "ωB97M-V": -0.67}, "agreement": "The 5 functionals agree on the sign. They span 0.14 eV, or 19% of r²SCAN+rVV10's value.", "log10_of_the_desorption_rate_per_s": {"about": "Only an estimate, which takes the binding energy for the barrier. Its prefactor of 1e15 per second is assumed, and could be off by two or three powers of ten. Each 0.1 eV of error in the energy is about another, and r²SCAN+rVV10 mostly binds too strongly, so the true rate is probably higher, and may lie outside the range. A reaction may come first.", "150 °C": {"r²SCAN+rVV10": 6, "range_over_the_functionals": [6, 8]}, "300 °C": {"r²SCAN+rVV10": 8, "range_over_the_functionals": [8, 10]}}, "in_r²SCAN+rVV10": {"geometry": {"about": "A bond here is a distance within 0.4 Å of the sum of two covalent radii, or 0.3 Å with H.", "binding": "No atom of it is within bonding distance of the surface. It donates 1 hydrogen bond and accepts 1 hydrogen bond.", "hydrogen_bonds_ang": [{"surface O–H···O": 1.51}, {"adsorbate O–H···O": 1.78}], "height_of_its_lowest_O_over_the_outermost_O_ang": 1.74, "its_most_changed_bonds_free_and_adsorbed_ang": {"O–H": [[0.96, 0.977]], "C–O": [[1.42, 1.43]], "C–H": [[1.095, 1.092], [1.095, 1.092], [1.088, 1.088]]}, "largest_move_in_the_slab_but_for_H_ang": {"O": 0.37}, "shortest_distance_to_its_periodic_images_ang": 9.52}, "parts_of_the_energy_eV": {"straining_the_slab": 0.25, "straining_the_adsorbate": 0.02, "joining_the_two_in_those_shapes": -1.02}, "rVV10's_term_within_the_whole_eV": -0.15, "bader_charges_e": {"net_on_the_adsorbate's_atoms": 0.04, "at_its_closest_bonds_before_and_after": {"surface H (which had bonds to 1 O)": [0.64, 0.67], "adsorbate O (which had bonds to 1 C and 1 H)": [-1.11, -1.17], "adsorbate H (which had bonds to 1 O)": [0.56, 0.63], "surface O (which had bonds to 1 H and 1 Si)": [-1.49, -1.49]}}, "dipole_of_the_free_adsorbate_debye": 1.6, "shift_of_the_vacuum_level_on_adsorption_eV": -0.24, "vibrations": {"about": "Harmonic and unscaled. The slab is fixed. Modes against the surface are rough, and those under 100 cm⁻¹ aren't listed.", "free_per_cm": [3829, 3113, 3035, 2982, 1507, 1494, 1472, 1373, 1172, 1082, 1041, 301], "adsorbed_per_cm": [3489, 3129, 3086, 3016, 1511, 1486, 1467, 1446, 1177, 1132, 1040, 755, 282, 193, 123, 107], "change_of_zero_point_energy_on_adsorption_eV": 0.07}, "other_relaxed_structures": [{"binding": "No atom of it is within bonding distance of the surface. It accepts 1 hydrogen bond.", "energy_from_the_same_zero_eV": -0.54}], "structure": {"about": "In Å, from the slab's nearest atom, with z along the outward normal.", "cell_ang": [[11.121, 0.0, 0.0], [0.937, 11.766, 0.0], [0.0, 0.0, 26.0]], "adsorbate": ["C -1.11 1.57 1.60", "O -0.97 0.22 1.14", "H -1.56 2.21 0.83", "H -1.73 1.60 2.50", "H -0.12 1.95 1.83", "H -1.81 -0.06 0.73"], "nearest_atoms_of_the_slab": ["H 0.00 0.00 0.00", "O -3.10 -0.35 -0.46", "H -3.49 0.55 -0.57", "O 0.61 -0.28 -0.77", "O -3.92 2.16 -0.80", "O -0.09 4.38 -0.43", "O -1.69 2.82 -2.03", "Si -2.94 -1.23 -1.81", "Si -0.22 3.48 -1.76", "O -1.91 -2.43 -1.48", "O 0.80 2.26 -1.53", "H 1.24 -1.75 -0.48", "Si -3.27 3.10 -1.98", "H -0.53 5.26 -0.43", "H -4.85 2.29 -0.54", "Si 1.04 0.72 -1.97", "O -2.35 -0.31 -3.01"]}}, "orbital_levels_from_the_vacuum_eV": {"about": "A thin slab's edges differ from a thick crystal's, and may be those of either face. An empty level within 1.2 eV of the vacuum is left out.", "r²SCAN+rVV10": {"clean_slab_over_the_whole_zone": {"highest_filled": -8.49, "lowest_empty": -2.05}, "free_adsorbate": {"highest_filled": -6.6}, "with_the_adsorbate_on_the_mesh": {"highest_filled": -7.47, "lowest_empty": -1.8, "shares_of_those_on_the_adsorbate": [0.86, 0.01]}}, "HSE06": {"clean_slab_over_the_whole_zone": {"highest_filled": -9.4, "lowest_empty": -1.85}, "free_adsorbate": {"highest_filled": -7.58}, "with_the_adsorbate_on_the_mesh": {"highest_filled": -8.37, "lowest_empty": -1.61, "shares_of_those_on_the_adsorbate": [0.86, 0.01]}}}, "runs_below": "They are those on the slab with its adsorbate, and any that ran out of memory. The references' had like inputs, and are left out with their warnings. The first steps were stopped after six on purpose, which the DFT code can call a failure.", "run_times": ["search for poses with the learned potential PET-MAD-S 1.6.0 and D3 (126 atoms): 1,521 s on 16 vCPUs (Intel Xeon).", "r²SCAN+rVV10 first steps from several poses in the DFT code, 3 runs (126 atoms): 151 to 235 s each on 8 vCPUs (AMD EPYC).", "r²SCAN+rVV10 relaxation, 2 runs (126 atoms): 38 to 51 s each on 8 vCPUs (AMD EPYC).", "r²SCAN+rVV10 forces at displaced structures, for vibrations, in the DFT code (126 atoms): 1,162 s on 8 vCPUs (Intel Xeon).", "r²SCAN+rVV10 single point, 3 runs (126 atoms): 102 to 249 s each on 8 vCPUs (AMD EPYC, Intel Xeon).", "rev-vdW-DF2 and RPBE single points (126 atoms): 57 s on 8 vCPUs (Intel Xeon).", "HSE06 single point (126 atoms): 509 s on 8 vCPUs (Intel Xeon).", "ωB97M-V single point (126 atoms): 1,198 s on 8 vCPUs (Intel Xeon)."]}